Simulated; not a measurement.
{"formula": "Y2Mn2O7", "space_group": "Fd-3m", "property": "barrier to an ion's migration", "of": {"ion": "O", "charge": -2, "mechanism": "vacancy", "path": "the easiest"}, "method": {"name": "r²SCAN+U (U = 1.7 eV on Mn) in a supercell, on paths from nudged elastic bands in the learned potential PET-OMat", "program": "The DFT code, with UPET 0.3.1 and ASE 3.30 for the paths", "known_error": "For doubly charged ions in magnets we have compared only two barriers with measurements, and r²SCAN+U was within the measured range for Co in CoO, and 0.4 eV above it for Ni in NiO, where half of that came from a saddle that ended in a higher electronic state."}, "notes": ["The barrier is the least energy, above the lowest form of one isolated vacancy, at which the hops that were found join into an endless path. The energy to make the vacancy, its binding to other defects, and zero-point motion are left out.", "The supercell has 88 atoms and repeats every 9.9 Å, with the crystal's lattice held. The vacancy is made by removing O²⁻, against a uniform background charge, so no polaron goes with it.", "The potential's own figures and the size corrections come from structures that the learned potential PET-OMat relaxed and DFT didn't. The potential was trained on PBE, and has no notion of charge.", "Each energy has its own size correction, for the strain between the defect and its periodic copies, which the potential finds in a cell of 176 atoms. By a sum over point charges, the charge's interaction with its copies makes the barrier too high by about 0.4 eV divided by the static permittivity, which wasn't calculated.", "An element's sites are numbered in the order in which the structure lists them.", "The search follows a limited number of forms and hops, and can miss a lower path.", "Fixed settings of the search for hops, unless a run says otherwise: BFGS relaxes the defect's forms to 0.015 eV/Å or for 150 steps, whichever comes first. Each hop is first relaxed halfway along, in up to 5 of the roomiest ways past the atoms in between. Only hops that may bear on a barrier, and a few more, get a band, by one of those ways. Another way gets one only if its middle lies below that band's top, so a lower way can be missed. A band starts with 5 to 9 images between its ends, and has springs of 1 eV/Å² and the improved tangent. FIRE moves it to 0.3 eV/Å or for 25 steps, and then, with its top image climbing and looser limits for the others, to 0.04 eV/Å or for 80 steps. A band that passes a resting place is split there. A top image that hasn't settled is then moved on its own, by BFGS. A hop is given up if its ends relax to other places, if over 0.12 eV/Å is left on its top image, or if an atom jumps over 2.2 Å between images. In a larger cell BFGS relaxes each form and saddle to 0.01 eV/Å or for 110 steps, with a saddle kept from moving along its unstable mode, or along its band if none is found. It counts as lost there if its fastest atom's distance to one of its 4 nearest neighbours changes by over 0.3 Å. Any band still running 120 minutes into the search is stopped, and so is any relaxation at 180 minutes.", "Fixed settings of the denser bands in PET-OMat: up to 12 hops that still have no saddle, and may decide the easiest path or the barrier that was asked for, get such bands from two starts, and keep the lower. Those have 7 to 35 images between their ends, whatever number the run has set, and springs of 5 eV/Å². FIRE moves them whole for up to 250 steps, and only then do their top images climb, by BFGS. They are given up 220 minutes into the search, and in this potential the search's other two limits on time are 180 minutes longer than usual.", "Fixed settings of DFT's correction of a hop: it takes up to 10 quasi-Newton steps, which start from the potential's force constants and move no atom over 0.2 Å. They end once the next is predicted to change the energy by under 0.02 eV, or 0.06 after the last that is allowed, and that change is added. A saddle whose first forces reach 0.15 eV/Å (rms) is also tested by a step off it, if any step is left.", "The remaining notes are on the crystal's structure and ground state.", "In our tests on oxides, the gap in r²SCAN with a U missed measured ones by 0.5 eV on average, and was about as often too wide as too narrow.", "r²SCAN+U can choose the wrong magnetic order, or give one to a crystal that really has none."], "caution": "Some of these results are doubtful; see the notes after them.", "structure": {"origin_choice": 2, "cell": {"a": 9.915}, "sites": [["Y", "16c", 0, 0, 0], ["Mn", "16d", 0.5, 0.5, 0.5], ["O", "8a", 0.125, 0.125, 0.125], ["O", "48f", 0.4218, 0.125, 0.125]], "relaxed_in": "r²SCAN+U (U = 1.7 eV on Mn)", "starting_structure": "a measured one from the Crystallography Open Database"}, "values": {"barrier_eV": 0.96, "path_crosses_the_crystal": "in all three directions", "hops_calculated_in_DFT": [{"between": "O2 and O2", "length_Å": 2.56, "saddle_above_the_lowest_form_eV": 0.96}], "neighbours_of_the_moving_ion": {"at_the_limiting_saddle": "1 Mn at 1.74 Å and 1 Y at 2.18 Å", "nearest_other_atom_there": "O at 2.54 Å", "nearest_Mn_there_had_they_not_moved": "1.59 Å", "nearest_Mn_when_it_is_on_its_lattice_site": "2 at 1.92 Å"}, "size_correction_in_the_barrier_eV": -0.04, "by_the_learned_potential_alone": {"barrier_eV": 1.08, "energies_along_the_limiting_hop_without_size_correction_eV": [0.0, 0.35, 0.9, 1.12, 0.96, 0.41, 0.0], "limiting_hop_bows_by_Å": 0.1}}, "ground_state": {"method": "r²SCAN+U", "program": "dft", "energy_above_hull_meV_per_atom": 0, "magnetic_order": "ferromagnetic"}, "notes_on_the_results": {"notes": ["As the potential relaxes it, without DFT, the vacancy is lowest at O2. It is 2.27 eV higher at O1.", "The supercell's net moment is 48.0 μB with the vacancy at rest, and 48.0 at the saddle. Each was started from one pattern of spins, and other states of the spins or orbitals, which weren't searched, could shift the barrier.", "On the potential's vacancy and saddle, r²SCAN+U found forces of 0.58 eV/Å (rms). Relaxing them in r²SCAN+U moved atoms by up to 0.14 Å. That took 3 steps for the vacancy and 5 steps for the saddle.", "Of 4 candidate hops, the potential has a finished band for 2. With no correction for the cell's size, it has the limiting hop's top at 1.12 eV. The lowest hop that this calculation left to the potential is one from O2 to O2, of 2.85 Å along ⟨110⟩, with its top at 1.15 eV. Those with no finished band include one from O2 to O1, of 2.94 Å along ⟨100⟩, whose roughly relaxed middle lies at 3.02 eV.", "To the potential this lattice is squeezed, with a mean pressure of 6.1 GPa, which can shift its own values. PET-OMat learned the oxides and fluorides of Mn with a Hubbard U. PET-OMat takes no spins as input, and learned mostly from parallel ones.", "In the supercell the potential has 1.12 eV for the saddle that limits its own easiest path, and on the same structures, with no atom moved, a second potential, MACE-MPA-0, has 1.00 eV."]}, "run_times": {"this_property": ["The learned potential PET-OMat, relaxations and nudged elastic bands for a vacancy's hops, then single points of the smaller cell in MACE-MPA-0 (87 atoms, at least 2 paths, minima and saddles relaxed again with 175 atoms): 3.7 min on 16 vCPUs (AMD EPYC).", "The learned potential PET-OMat, finite-difference Hessian to precondition DFT's steps, 2 runs (87 atoms): 1.7 to 1.8 min each on 4 vCPUs (AMD EPYC).", "r²SCAN+U single point, 11 runs (87 atoms, 1 k-point, spin-polarised, charged cell): 36 to 90 s each on 4 vCPUs, summing to 14 min.", "Together these used 2.2 vCPU-hours."]}}